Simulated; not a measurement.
{"what": "Modifying a surface, as before an etch: OH replaced by Cl, on hydroxylated wurtzite ZnO(0001), with 5.6 bridging OH per nm²", "coverage": "6 exchanges in the cell, which is 5.5 per nm², or 1/2 for each (1×1) cell of the unreconstructed face", "series": "The coverage changes, through 1, 2, 4 and 6 in the cell.", "method": "Plane-wave PAW DFT in our DFT code, with a smooth cutoff centred on 570 eV, a Γ-centred 2×2 mesh, a dipole correction, and Gaussian smearing of 0.02 eV, extrapolated to zero. Slabs and gases were relaxed in r²SCAN+rVV10. RPBE, rev-vdW-DF2 and HSE06 are single points on the r²SCAN+rVV10 structures and lattice, and of those only rev-vdW-DF2 has dispersion. The cell keeps the untreated lattice, so a modified layer can be strained. Energies have no zero-point, thermal or spin–orbit terms, and none is a barrier. Each slab's energy had a search for lower electronic states, spin-polarised ones included (a lighter one in HSE06). Each gas is the lowest of a few shapes, in each functional's own lowest spin, which needn't be the measured ground state.", "starting_surface": "Zn₄₈H₁₂O₅₄, over 108.1 Å². The slab was cut from the bulk crystal, with 4 bilayers, of which the lowest 2 are held. It has one OH for every two top Zn, at places that were sought with the learned potential PET-MAD and ranked in r²SCAN+rVV10. Its back has H on half of the O, which fills its bands. The slab is undoped, so the field of the crystal's spontaneous polarisation isn't screened by carriers.", "search": "Basin hopping with short anneals, on the learned potentials PET-MAD-XS and PET-MAD-S (1.6), which have no spin, tried 15,371 structures, with the added atoms on the surface, in its bonds and beneath it. The lowest structures with other added elements were also tried here, first on a learned potential. The surface's own atoms could move, but none was added or lost beyond the exchange, which fixes only the net composition. A structure didn't count if a molecule had come off (but for a hydride that hydrogen bonds hold), if two like added atoms had bonded, if one lay among the held atoms, or if it stood over 6 Å above the starting top. DFT calculated 16 of them and relaxed 15, with PET-MAD-S choosing the optimiser's steps. The lowest in this cell needn't be the real surface's form, nor one that it can reach.", "known_errors": "This surface's values haven't been checked against measurements. On elemental metals, r²SCAN+rVV10 overbound 14 measured adatoms by a mean 12% of their bonds (0.41 eV), and RPBE erred by 5%. Against nine measured enthalpies of reactions among main-group gases, the bare electronic energies were off by a mean 2% (0.16 eV) in r²SCAN+rVV10, 8% in RPBE, 5% in rev-vdW-DF2 and 2% in HSE06. Against four of tungsten's fluorides, which also lack spin–orbit coupling, r²SCAN+rVV10 overbound by a mean 7% (0.9 eV). Removal energies haven't been checked against measurements, and aren't etch rates. They can jump by several eV between coverages, with how well the hole heals. Of about 1,600 whose remaining atoms another calculation also reached, a fifth were over 10% lower with the rest in its lowest known form. RPBE's removal energies can be far below the others'. In one test each on Si, TiN and HfO₂, relaxing the slabs in RPBE at its own volume raised them by 1, 5 and 19% (up to 0.65 eV), which closed under a fifth of that difference. A second search, twice as hard and from another seed, ended over 0.05 eV a cell above or below the first in 3 of 78 plain overlayers, and in 33 of 76 rebuilt layers. Those 33 differed by a median 3% of the mean reaction energy (0.04 eV), and four by over 10%. On the same structures and one k-point, VASP differed from our DFT code by a mean 0.7% in both 173 reaction energies (0.01 eV) and 100 removal energies (0.03 eV).", "lowest_structure_in_r²SCAN+rVV10": "The added atoms lie on the surface, and break none of its back bonds.", "reaction_energies_eV (negative is downhill)": [{"reaction": "OH(surface) + HCl(g) → Cl(surface) + H₂O(g)", "mean_from_the_starting_surface": {"r²SCAN+rVV10": -0.93, "RPBE": -0.87, "rev-vdW-DF2": -0.89, "HSE06": -0.95}, "methods_on_its_sign": "they agree", "mean_from_4_to_6_in_the_cell": {"r²SCAN+rVV10": -0.68, "RPBE": -0.62, "rev-vdW-DF2": -0.67, "HSE06": -0.67}}, {"reaction": "OH(surface) + 1/2 Cl₂(g) → Cl(surface) + 1/2 O₂(g) + 1/2 H₂(g)", "mean_from_the_starting_surface": {"r²SCAN+rVV10": 0.59, "RPBE": 0.58, "rev-vdW-DF2": 0.67, "HSE06": 0.69}, "methods_on_its_sign": "they agree"}], "taking_off_an_atom": {"about": "The energy to take one atom of the surface into the gas, alone or with ligands from within 5 Å. PET-MAD-S ranked up to 12 unlike atoms that have enough within that reach, mostly with only their own and the nearest others, and DFT relaxed what the easiest of those left behind. That had no further search, so each value is an upper bound on its reaction's energy in this cell. A lone atom was taken from a modified site. Bonds and moves are net changes, since a like atom can drop into the hole. Only these products were tried.", "from_this_surface": [{"leaves_as": "ZnCl₂(g)", "its_unpaired_electrons_in_r²SCAN+rVV10": 0, "energy_eV": {"r²SCAN+rVV10": 3.86, "RPBE": 2.02, "rev-vdW-DF2": 3.32, "HSE06": 2.86}, "methods_on_the_sign": "they agree", "bonds_cut": {"Zn–O": 3, "Zn–Cl": 4}, "its_ligands": "It had 1 of its 2 ligands, and took 1 from other atoms.", "atoms_tried": 6, "largest_move_of_the_rest_Å": 0.4}]}, "the_modified_layer": {"about": "All in r²SCAN+rVV10, as means over each group. For the surface's own atoms, two numbers are the values before and after the modification. Bonds are judged by distance. A back bond joins two of the starting surface's atoms, other than H and terminal groups, and counts as broken once it's 25% longer or another atom has gone into it. ICOHP (more negative for a stronger covalent bond, and not a bond energy) and the bond order ICOBI come from our DFT code's own, still provisional projection, and compare only between bonds of the same elements. Bader's charges are left out where their basins are in doubt. Löwdin's depend on the projection, and show only trends.", "added_atoms": [{"atoms": "3 Cl, bonded to 2 Zn", "height_over_those_Å": 1.84, "Bader_charge_e": -0.63, "Löwdin_charge_e": -0.59, "Cl–Zn": {"length_Å": 2.392, "ICOHP_eV": -1.52, "ICOBI": 0.24}}, {"atoms": "3 Cl, bonded to 3 Zn", "height_over_those_Å": 1.7, "Bader_charge_e": -0.62, "Löwdin_charge_e": -0.58, "Cl–Zn": {"length_Å": 2.499, "range_Å": [2.33, 2.59], "ICOHP_eV": -1.19, "ICOBI": 0.19}}], "lowest_and_highest_added_atom_over_the_starting_top_Å": [-0.44, -0.4], "mean_distance_to_the_nearest_like_added_atom_Å": {"Cl": 3.74}, "the_surface's_atoms": [{"atoms": "9 Zn, bonded to 1 Cl of the added atoms", "rise_Å": -0.03, "Bader_charge_e": [1.31, 1.27], "change_of_Löwdin_charge_e": -0.02, "back_bonds_an_atom": {"before": 4.4, "kept": 3.0, "lost_in_the_exchange": 1.4}, "kept_back_bonds": {"to": "O", "length_Å": [1.982, 1.971], "ICOHP_eV": [-1.97, -2.0], "ICOBI": [0.256, 0.26]}}, {"atoms": "3 Zn, bonded to 2 Cl of the added atoms", "rise_Å": 0.13, "Bader_charge_e": [1.32, 1.3], "change_of_Löwdin_charge_e": -0.03, "back_bonds_an_atom": {"before": 4.7, "kept": 3.0, "lost_in_the_exchange": 1.7}, "kept_back_bonds": {"to": "O", "length_Å": [2.0, 2.023], "ICOHP_eV": [-1.89, -1.77], "ICOBI": [0.248, 0.229]}}], "broken_back_bonds_in_the_cell": 0}, "levels_eV": {"about": "The edges are the highest filled and lowest empty levels on the mesh, from the vacuum over the top face. The whole slab's are often states of its untreated back. They are a thin slab's, which may be surface states, and aren't the bulk's ionisation energy or electron affinity.", "edges": {"r²SCAN+rVV10": {"before": {"whole_slab": [-4.23, -2.66]}, "after": {"whole_slab": [-7.37, -5.63]}}, "HSE06": {"before": {"whole_slab": [-5.0, -2.15]}, "after": {"whole_slab": [-8.28, -5.26]}}}, "rise_of_the_vacuum_level_over_the_held_atoms'_potential": {"r²SCAN+rVV10": 3.11, "RPBE": 2.98, "rev-vdW-DF2": 2.93, "HSE06": 3.27}}, "other_structures": {"others_that_r²SCAN+rVV10_relaxed_to_within_0.01_to_0.2_eV_a_cell": 3, "some_with_other_sites_or_bonds (which needn't be the next lowest)": [{"r²SCAN+rVV10_energy_above_this_one_eV_a_cell": 0.19, "added_atoms": "4 Cl bonded to 3 Zn; 2 Cl bonded to 2 Zn. Broken bonds of the surface's own: 0."}, {"r²SCAN+rVV10_energy_above_this_one_eV_a_cell": 1.83, "added_atoms": "5 Cl bonded to 3 Zn; 1 Cl bonded to 4 Zn, with at least one of those over 0.6 Å above it. Broken bonds of the surface's own: 0."}]}, "structure": {"about": "Relaxed in r²SCAN+rVV10, in Cartesian Å, and without its 78 deepest atoms.", "cell": [[11.174, 0.0, 0.0], [-5.587, 9.677, 0.0], [0.0, 0.0, 31.0]], "added": ["Cl -0.41 9.09 13.25", "Cl 5.18 6.97 13.25", "Cl 0.51 3.19 13.24", "Cl 8.44 1.33 13.23", "Cl -2.73 5.05 13.23", "Cl 5.23 3.19 13.22"], "others": ["Zn 9.22 3.19 11.62", "Zn 6.44 1.59 11.60", "Zn 6.44 4.79 11.60", "Zn -1.86 9.54 11.42", "Zn 3.72 6.52 11.41", "Zn 0.71 8.04 11.41", "Zn 6.30 8.01 11.41", "Zn 0.89 4.68 11.41", "Zn 0.89 1.70 11.41", "Zn 9.14 0.12 11.36", "Zn -2.03 6.26 11.36", "Zn 3.83 3.19 11.35", "O 1.78 6.41 11.02", "O -3.81 9.64 11.02", "O 7.37 3.19 10.83", "O 1.68 9.61 10.77", "O 7.27 6.44 10.77", "O 4.60 4.90 10.75", "O 4.60 1.48 10.75", "O -0.95 1.65 10.75", "O -0.95 4.73 10.75", "O 2.00 3.19 10.72", "O 4.46 8.21 10.69", "O -1.13 7.85 10.69"]}, "run_times": ["r²SCAN+rVV10 relaxation of the starting surface in our DFT code, with other functionals' single points (114 atoms): 723 s on 16 vCPUs (AMD EPYC).", "r²SCAN+rVV10 relaxations of a gas in our DFT code, with other functionals' single points, 6 runs (2 to 3 atoms): 29 to 800 s each on 8 vCPUs (AMD EPYC).", "r²SCAN+rVV10 relaxations with the treatment undone, in our DFT code (114 atoms): 227 s on 16 vCPUs (AMD EPYC).", "HSE06 single points in our DFT code, from r²SCAN+rVV10's states, 2 runs (108 to 114 atoms): 49 to 54 s each on one H200.", "basin hopping on the learned potentials PET-MAD-XS and PET-MAD-S (1.6), 2 runs (108 atoms): 1,569 to 2,391 s each on 16 vCPUs (AMD EPYC).", "r²SCAN+rVV10 relaxations of a coverage's candidates in our DFT code, with other functionals' single points (108 atoms): 2,049 s on 16 vCPUs (AMD EPYC).", "relaxations with a learned potential, and not DFT (108 atoms): 1 s on one shared H100.", "r²SCAN+rVV10 relaxations of the surfaces that products leave behind, in our DFT code, with other functionals' single points (105 atoms): 825 s on 16 vCPUs (Intel Xeon)."]}